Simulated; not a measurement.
{"fragment": "cyclo[C(CH2CH3)(SiH3)CHCHCHCH]", "formula": "SiC7H12", "face": "δ-Ni₂Si(100)", "about": "Part of a network of reactions for the thermal atomic layer deposition of Ni2Si on itself. The slab was cut from the crystal at rev-vdW-DF2's lattice (a = 5.016, b = 3.715, c = 7.040 Å), and is 6.9 Å thick, with its lowest 44% of atoms held and Ni outermost. In rev-vdW-DF2 it had the lowest surface energy, by only 1 to 3%, of 57 endings of 9 low-index faces that aren't polar, each in its smallest cell, at chemical potentials midway between those of the film's equilibria with its two neighbouring solids. In rev-vdW-DF2's tests of this slab with Cl, CO and an adatom, a finer k-mesh than the energies' moved an energy of adsorption by up to 0.007 eV (0.5%), a wider cell (where the site was the same) by 0.009 eV (0.7%), and more held layers by 0.07 eV (5.0%), where the percentages are of those energies' mean size. The film is taken to be this form of the crystal, though it may grow in another, or be amorphous.", "method": "Plane-wave PAW DFT. rev-vdW-DF2 made the structures and vibrations, from starts that learned potentials proposed, and r²SCAN+rVV10, optB88-vdW and RPBE are single points on those structures. optB88-vdW is close kin to rev-vdW-DF2, so their agreement shows little, and RPBE has no dispersion, so it binds large fragments too weakly. A star marks what is adsorbed. Each fragment is alone in its cell on a clean face, where a film that grows is crowded and rough. Energies are electronic, with no zero-point energy unless they say so. The slab is Ni48Si24, with its lowest 32 atoms held, in a cell of 1.05 nm² by 25 Å, with a dipole correction. Its k-mesh is 2×2 shifted for structures and 3×3 for energies, which are extrapolated from a Gaussian smearing of 0.2 eV. Each energy had a search for lower electronic states. rev-vdW-DF2's also tested for a magnet, and the other methods have spin only where it found one. Free molecules and solids were relaxed in rev-vdW-DF2 too, in cells and meshes of their own, and each method has one cutoff for them and the slab. Atoms count as bonded within 1.22 times the sum of their covalent radii plus 0.1 Å, and hollows of different stacking aren't told apart. Wavenumbers are with the slab held still, so by the reduced mass the stretch of a bond to one of its atoms is too low, by up to about half where that atom is much the lighter.", "search": "The learned potential PET-MAD relaxed 112 starts, which were made by bringing the free molecule down onto the face, and as that could put its centre on the slab, 72 more that were docked. It then tried 96 changes to the lowest. Another learned potential relaxed 144 more starts. DFT relaxed 5 of the proposed structures.", "known_errors": ["Against 9 binding energies of H, O and small molecules on Ru, Rh and Ir, derived from measurements, the mean absolute error was 0.33 eV (29% of the mean size) in rev-vdW-DF2, 0.49 (43%) in r²SCAN+rVV10, 0.33 (29%) in optB88-vdW and 0.29 (25%) in RPBE. In rev-vdW-DF2, all of them were too strong. RPBE's error is mostly that of NH₃ and two alkanes, which it binds too weakly or not at all. In rev-vdW-DF2, 7 differences between them of over 0.2 eV (0.61 on average) were 25% off, and 100% had the right sign. So rev-vdW-DF2 missed our pass mark (0.2 eV and 25%, with differences under 50% off and 85% right in sign). Trends between faces are barely tested. No measured case had a halogen, a precursor or a large ligand, or was on Mo or a compound.", "A random 75 early fragments were searched again, about three times as hard and from another seed. In rev-vdW-DF2 that found a state over 0.1 eV lower (3% of a mean formation energy) in 6 of them, by at most 0.8 eV. The larger ones among them had had about 50 to 65 starts on PET-MAD, where later ones have 112."], "first_starts_that_became_something_else_on_PET-MAD": {"cyclo[C(CH2CH3)(SiH2)CHCHCHCH]* + H*": 15}, "adsorption_energy_eV": {"reaction": "cyclo[C(CH2CH3)(SiH3)CHCHCHCH](g) → cyclo[C(CH2CH3)(SiH3)CHCHCHCH]*", "rev-vdW-DF2": -3.08, "r²SCAN+rVV10": -3.5, "optB88-vdW": -2.87, "RPBE": -1.44, "range": "2.06 eV, 76% of their mean size (0.63 eV without RPBE)", "signs": "agree"}, "formation_energy_eV": {"reaction": "7 CH4(g) + SiH4(g) → cyclo[C(CH2CH3)(SiH3)CHCHCHCH]* + 10 H2(g)", "rev-vdW-DF2": 4.14, "r²SCAN+rVV10": 4.67, "optB88-vdW": 4.31, "RPBE": 6.88, "range": "2.74 eV, 55% of their mean size (0.53 eV without RPBE)", "signs": "agree"}, "desorption": {"about": "Whole, by detailed balance with an ideal gas, assuming that every collision sticks with no barrier, on 15 sites a nm². It may react sooner. The adsorbate's atoms vibrate harmonically on a rigid slab, with imaginary modes and those under 50 cm⁻¹ raised to that, which understates the entropy of what is loosely bound.", "°C": [200, 300, 400], "rev-vdW-DF2_zero_point_change_on_adsorbing_eV": -0.02, "free_energy_of_adsorption_at_10_Pa_eV": {"rev-vdW-DF2": [-1.56, -1.24, -0.93], "r²SCAN+rVV10": [-1.98, -1.66, -1.34], "optB88-vdW": [-1.36, -1.03, -0.72], "RPBE": [0.07, 0.39, 0.71]}, "log10_rate_constant_per_s": {"rev-vdW-DF2": [-12.8, -7.1, -3.1], "r²SCAN+rVV10": [-17.3, -10.8, -6.3], "optB88-vdW": [-10.6, -5.3, -1.6], "RPBE": [4.6, 7.3, 9.1], "range": [21.9, 18.1, 15.4], "range_without_RPBE": [6.7, 5.5, 4.7]}}, "in_rev-vdW-DF2": {"bonded": "Si to 2 Ni; H to 1 Ni (×2); C to 1 Ni (×4)", "bonds_to_the_slab_Å": {"Si9–Ni(s)": [2.25, 2.31], "H10–Ni(s)": [1.56], "H12–Ni(s)": [1.56], "C13–Ni(s)": [2.12], "C15–Ni(s)": [2.06], "C17–Ni(s)": [2.12], "C19–Ni(s)": [2.13]}, "own_bonds_Å": {"C1–C5": 1.53, "C5–C8": 1.57, "C8–Si9": 1.92, "Si9–H10": 1.78, "Si9–H11": 1.5, "Si9–H12": 1.75, "C8–C13": 1.53, "C13–C15": 1.41, "C15–C17": 1.48, "C8–C19": 1.52, "C17–C19": 1.41}, "bader_charge_e": -0.13, "bader_charges_e": {"C1": 0.03, "C5": 0.05, "C8": -0.59, "Si9": 2.09, "C13": -0.11, "C15": -0.12, "C17": -0.12, "C19": -0.11}, "work_function_eV": {"clean": 4.95, "with_it": 4.17}, "d_band_centre_of_the_bonded_atoms_when_clean_eV": -1.48, "largest_move_of_a_slab_atom_Å": 0.48, "wavenumbers_cm-1": "75 91 119 136 156 177 202 258 296 327 334 372 411 427 457 497 553 586 637 739 744 758 767 774 789 854 858 881 887 930 970 983 990 1012 1043 1059 1096 1123 1226 1259 1292 1315 1344 1365 1397 1429 1448 1452 1636 1658 2116 2913 2948 2949 3010 3016 3083 3089 3098 3105", "poses_and_their_eV_above_it_on_the_structures_mesh": [["Si to 2 Ni; H to 1 Ni (×2); C to 1 Ni (×4)", 0.0], ["Si to 2 Ni; H to 1 Ni (×2); C to 1 Ni (×2)", 0.36], ["Si to 2 Ni and 1 Si; H to 1 Ni (×2); C to 1 Ni (×4)", 0.36]], "structure_Å": "C1 0.00 0.00 4.41; H2 0.87 -0.52 3.97; H3 0.08 -0.09 5.50; H4 0.08 1.07 4.16; C5 -1.33 -0.59 3.93; H6 -2.16 0.00 4.34; H7 -1.44 -1.61 4.33; C8 -1.51 -0.66 2.37; Si9 -0.27 -1.95 1.68; H10 1.05 -0.90 1.11; H11 0.55 -2.49 2.82; H12 -1.29 -3.36 1.58; C13 -2.98 -1.00 2.12; H14 -3.42 -1.91 2.53; C15 -3.70 0.20 1.93; H16 -4.75 0.37 2.16; C17 -2.73 1.29 1.73; H18 -2.99 2.35 1.79; C19 -1.42 0.77 1.84; H20 -0.54 1.38 2.02; Ni(s) 0.75 -1.44 -0.32; Ni(s) -1.00 -3.31 0.05; Ni(s) -3.65 -0.79 0.13; Ni(s) -1.91 1.08 -0.21"}, "run_times": ["a search for a fragment's poses with the learned potential PET-MAD (92 atoms): 1,650 s on 16 vCPUs (Intel Xeon).", "relaxations with a learned potential, and not DFT (92 atoms): 37 s on one shared H100.", "rev-vdW-DF2 relaxation of a slab, 6 runs (72 to 92 atoms): 23 to 474 s each on 16 vCPUs (AMD EPYC, Intel Xeon).", "rev-vdW-DF2 single point on a slab, with a search for lower electronic states, 3 runs (72 to 92 atoms): 17 to 396 s each on 16 vCPUs (AMD EPYC, Intel Xeon).", "r²SCAN+rVV10 single point on a slab, with a search for lower electronic states, 2 runs (72 to 92 atoms): 100 to 257 s each on 16 vCPUs (AMD EPYC).", "optB88-vdW single point on a slab, with a search for lower electronic states, 2 runs (72 to 92 atoms): 37 to 76 s each on 16 vCPUs (AMD EPYC, Intel Xeon).", "RPBE single point on a slab, with a search for lower electronic states, 2 runs (72 to 92 atoms): 30 to 36 s each on 16 vCPUs (AMD EPYC).", "rev-vdW-DF2 force constants of an adsorbate by finite differences in the DFT code, 4 runs (92 atoms): 470 to 1,375 s each on 16 vCPUs (AMD EPYC, Intel Xeon)."]}